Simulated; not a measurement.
{"formula": "WSe2", "space_group": "P6_3/mmc", "property": "point defect", "of": {"defect": "Cr on W's site"}, "method": {"name": "r²SCAN+rVV10 supercell at one k-point, searched from several starting structures in PBEsol, corrected for its size, and set against HSE06's band edges, with the energies of the states that are stable or nearly so from a larger supercell of 114 atoms", "program": "VASP 6.6.1, with our DFT code for the band edges and the permittivity, and pydefect 0.10.1 for the correction", "known_error": "Twenty-nine levels of Ti to Cu, nearly all in tetrahedral semiconductors, were 0.2 eV from measured ones on average, but both in gaps of over 3.5 eV were 0.8 too high; formation energies were 0.5 eV off for Schottky and Frenkel pairs, nearly all in halides, and a like calculation of neutral oxygen vacancies was 0.8 eV off; those tests had no larger supercell. This method failed a later check on 3d metals on a host atom's site, though it would have passed without the cases in Ge. It missed 8 of 35 measured levels, and we allowed at most a fifth. With each missed one put at a band edge, it was off by 19% of the gap on average, and a guess of mid-gap by 23%. That leaves out 10 more, which it hadn't been run for. Of the 19 in hosts other than Ge it missed 1, and was off by 10%, against that guess's 24%."}, "notes": ["Charges from +2 to −2 were calculated, in a supercell of 54 atoms whose images lie 9.9 Å apart. There, at one mean-value k-point, away from Γ, VASP relaxed 26 defect structures with PBEsol, and then, with r²SCAN+rVV10, the best at each charge that the defect held. A relaxation stops, often at its first step in the second functional, once it is predicted to gain under 4 meV more in the first or 8 meV in the second, and that gain is counted. One that runs out of steps may have up to 50 meV left. The size correction (after Kumagai and Oba) uses a static permittivity of 6.4 to 14.6 by axis.", "Where Cr has a partly filled d or f shell, its levels are less sure, since r²SCAN misplaces such a shell.", "Only the nearest neighbours are listed, so longer bonds may be left out.", "The remaining notes are on the crystal's structure and ground state.", "The gap in r²SCAN+rVV10 is typically 20 to 30% too narrow, by our tests."], "values": {"host_band_gap_eV": 1.5, "stable_charges": [0, -1], "transition_levels": [{"charges": "0/-1", "above_valence_band_eV": 1.01, "below_conduction_band_eV": 0.49}], "formation_energy_with_fermi_level_at_valence_band_top_eV": {"0": 0.87, "-1": 1.88, "-2": 3.51}, "formation_energy_with_fermi_level_in_mid_gap_eV": 0.87, "growth_for_these_energies": {"favours_the_defect": "most", "chemical_potentials_from_elements_at_0_K_eV": {"Cr": -2.09, "W": -1.84}, "in_equilibrium_with": ["elemental Se", "solid Cr₂Se₃ from the Materials Project"]}, "unpaired_electrons": {"0": 0, "-1": 1}, "capture_of_a_carrier": {"charge_before": -1, "captures": "hole", "zero_phonon_line_eV": 1.01, "relaxation_energy_eV": 0.14, "mean_phonon_energy_meV": 22, "huang_rhys_factor": 6.4, "classical_barrier_to_nonradiative_capture_eV": 1.37, "emission_peak_if_radiative_eV": 0.87, "emission_width_at_300_K_eV": 0.21}}, "structure": {"cell": {"a": 3.3, "c": 13.149}, "sites": [["W", "2c", "1/3", "2/3", 0.25], ["Se", "4f", "1/3", "2/3", 0.6233]], "relaxed_in": "r²SCAN+rVV10", "starting_structure": "a measured one from the Crystallography Open Database"}, "ground_state": {"method": "r²SCAN+rVV10", "program": "our DFT code", "energy_above_hull_meV_per_atom": 0, "magnetic_order": "none"}, "notes_on_the_results": {"notes": ["Aligned by the mean electrostatic potential, HSE06's valence-band top lies 0.18 eV below r²SCAN+rVV10's, and its conduction-band bottom 0.20 eV above r²SCAN+rVV10's, whose gap is 1.12 eV with the supercell's settings. These values leave out spin–orbit coupling, which narrows the ground state's gap by 0.08 eV. Unless it is said below, a deep level stays put while those edges move, so its depth changes by that edge's shift.", "With r²SCAN+rVV10, VASP also relaxed the states that are stable or nearly so in a larger supercell, of 114 atoms whose images lie 14.4 Å apart, and corrected them likewise. That changed their energies by +0.02 eV at 0, +0.04 eV at −1 and +0.06 eV at −2. The results include those changes, while the structures, the relaxation that follows a capture and any other state's energy are the first cell's. Counting from the valence-band top, the first cell alone gave (0/−1) at 0.99 eV.", "At a charge of 0, it has 6 Se at 2.45 Å, where W had 6 Se at 2.53 Å. At a charge of −1, with one unpaired electron and 65% of the atoms' spin on one Cr, it has 6 Se at 2.45 to 2.48 Å, where W had 6 Se at 2.53 Å.", "At a charge of −1 the defect can capture a hole from the valence-band top, which frees 1.01 eV. The atoms then move, by 2.2 amu^½ Å in mass-weighted distance, and give 0.14 eV to phonons, so the emission peaks at 0.87 eV. By the forces that set off that motion, the phonons' mean energy is 22 meV, and so the Huang–Rhys factor is 6.4. That makes the band 0.13 eV wide at half its height in the cold, and 0.21 eV at 300 K. The two states' parabolas cross 1.4 eV up, which is the classical barrier to capture without light. Any error in HSE06's gap passes into these energies. Stiff modes rule the phonons' mean energy, so the Huang–Rhys factor is a lower bound. This isn't the light of a transition within Cr's own d or f shells, which wasn't calculated. In our tests in GaN, this method's emission peaks were 0.15 to 0.9 eV too low.", "The functionals r²SCAN+rVV10 and HSE06 agree that this defect can turn negative (an acceptor level), and that it is stable at a charge of 0 and −1. A level counts here however deep it is, and needn't dope the crystal. The one level that can be compared is (0/−1): r²SCAN+rVV10 and HSE06 put it 67% and 33% of the way up their gaps, and differ by 34% of the gap. These results aren't independent: the hybrid starts from r²SCAN+rVV10's structures and spins and tries no other charge, and r²SCAN+rVV10 takes HSE06's band edges. The defect wasn't calculated in DD-RSH-CAM.", "Across a series of dopants on W's site in this crystal, r²SCAN+rVV10, HSE06 and DD-RSH-CAM mostly agree on the trend of the levels that all three give as values. Among 15 dopants, 109 pairs of those levels have the same charges and lie at least 5% of the gap apart in some functional, and all three put 108 of these pairs in the same order. That leaves out any level that one of them doesn't settle, on which they may agree less. On whether a dopant can turn positive, negative, both or neither anywhere in the gap, they agree for 13 of the 15 whose stable charges all three give."]}, "run_times": {"this_property": ["Our DFT code, r²SCAN single point, 2 runs (6 atoms): 4 s (363 k-points) and 6 s (98 k-points) on 4 vCPUs.", "Our DFT code, r²SCAN single point with band energies, 3 runs (6 atoms): from 4 s (98 k-points, bands at 27 k-points) to 15 s (243 k-points, bands at 4 k-points) on 4 vCPUs, summing to 28 s.", "Our DFT code, HSE06 single point with band energies (6 atoms, 128 k-points, bands at 3 k-points): 21 s on 16 vCPUs (AMD EPYC).", "Our DFT code, r²SCAN DFPT Γ-point phonons, permittivity and Born charges with their ground state (6 atoms, 128 k-points, further k-points of its own for the field's response): 44 s on 4 vCPUs (AMD EPYC 9R45).", "pydefect, finite-size charge corrections, 25 runs: 2 to 3 s each on 4 vCPUs, summing to 56 s.", "Its runs, timed or not, include those on the perfect crystal, and any on an element, but not those behind its hull of competing phases."]}}